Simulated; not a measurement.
{"formula": "La2MnRu2", "space_group": "Immm", "property": "electric field gradients and quadrupole couplings", "method": {"name": "r²SCAN", "program": "dft", "known_error": "In our tests on 74 crystals, none a known magnet or with a U, 83 quadrupole couplings lay typically 10% from the measured ones, but small ones can be far off, and in four salts with nearly degenerate d orbitals Fe's Mössbauer splittings were mostly 1.6 to 3 times too large."}, "notes": ["The gradients are for atoms at rest. Vzz is the tensor's principal value of largest size. A coupling is the size of eQVzz/h, for the isotope's tabulated quadrupole moment Q (Stone, IAEA, INDC(NDS)-0833, 2021).", "The gradients are those of the magnetic state, whose order, uneven filling of the orbitals or slight distortion can give a site a gradient or an asymmetry that the structure's symmetry forbids. Where it makes a site's atoms differ, the largest is given. An NQR line leaves out the hyperfine field of that order, which would split it.", "The remaining notes are on the crystal's structure and ground state.", "A non-collinear magnetic order, of which none was calculated, may be lower.", "r²SCAN can give a metal moments that are too large, or that the real one lacks, and can choose the wrong order."], "caution": "Some of these results are doubtful; see the notes after them.", "structure": {"cell": {"a": 4.176, "b": 6.015, "c": 8.665}, "sites": [["La", "4i", 0, 0, 0.2989], ["Mn", "2b", 0, 0.5, 0.5], ["Ru", "4g", 0, 0.2542, 0]], "relaxed_in": "r²SCAN", "starting_structure": "a calculated one from the Alexandria database"}, "values": {"sites": {"La": {"Vzz_1e21_V_per_m2": 5.76, "asymmetry": 0.16, "isotope": "139La", "quadrupole_coupling_size_MHz": 28.7, "highest_NQR_line_MHz": 6.13}, "Mn": {"Vzz_1e21_V_per_m2": 9.45, "asymmetry": 0.42, "Vzz_axis": "along c", "isotope": "55Mn", "quadrupole_coupling_size_MHz": 75.4, "highest_NQR_line_MHz": 21.9}, "Ru": {"Vzz_1e21_V_per_m2": -11.2, "asymmetry": 0.48, "isotope": "101Ru", "quadrupole_coupling_size_MHz": 125, "highest_NQR_line_MHz": 36.0}}}, "ground_state": {"method": "r²SCAN", "program": "dft", "energy_above_hull_meV_per_atom": 52, "magnetic_order": "antiferromagnetic"}, "notes_on_the_results": {"notes": ["By Löwdin's projections, Mn's d orbitals hold 5.46 electrons, and dxy + dx²−y² − (dxz + dyz)/2 − dz² is +0.17, with z along the axis of Vzz. These counts move charge from anions to cations, so they compare only between sites with like neighbours, and to about 0.03 electron. A positive imbalance makes Vzz more positive, but uneven p orbitals, which aren't counted, often outweigh it.", "At La and Ru, a coarser mesh of k-points may change the gradient by up to a quarter, or by 0.04 × 10²¹ V/m² where it is small."]}, "run_times": {"this_property": ["r²SCAN single point with electric field gradients, 2 runs (10 atoms, spin-polarised): 89 s (847 k-points) and 3.2 min (2,025 k-points) on 16 vCPUs (AMD EPYC).", "r²SCAN single point (10 atoms, 405 k-points, spin-polarised): 60 s on 16 vCPUs (AMD EPYC).", "Together these used 92 vCPU-minutes."]}}